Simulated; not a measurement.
{"formula": "Sr2RhSi", "space_group": "R3m", "property": "one free layer's structure and bands, and the energy to peel it off the crystal", "method": {"name": "r²SCAN+rVV10", "program": "dft", "known_error": "Layers with moments or a Hubbard U are all but untested against measurement, and in our tests of r²SCAN+rVV10 on others its exfoliation energies lay within the wide scatter of measurements for three crystals and 35% under the one measurement for a fourth, and of gapless layers only graphene has been compared, whose work function it put 0.3 eV too low."}, "notes": ["Energies are for each Å² that the layer has in the crystal.", "The layer's values leave out spin–orbit coupling.", "r²SCAN can give a metal moments that the real one lacks, so the layer's may be false, and so may the bands that it has with them.", "The layer was relaxed with about 14 Å of vacuum between its images, keeping its symmetry, and wasn't tested for distortions or unstable vibrations. Its cell is converged to about 0.3% by its stress, with any steps made between relaxations in fixed cells.", "The space group and the ground state are the bulk crystal's, as are the sizes of the errors in the later notes, though their warnings about the method hold for the layer too."], "caution": "Some of these results are doubtful; see the notes after them.", "structure": {"free_layer": {"layer_group_in_its_standard_setting": "p-6m2", "cell": {"a": 4.25, "b": 4.25, "gamma": 120.0}, "columns": ["element", "x", "y", "height_Å", "moment_within_its_sphere_μB"], "atoms": [["Sr", 0.0, 0.0, -1.992, 0.01], ["Sr", 0.0, 0.0, 1.992, 0.01], ["Rh", 0.3333, 0.6667, 0.0, 0.15], ["Si", 0.6667, 0.3333, 0.0, 0.04]], "relaxed_in": "r²SCAN+rVV10"}, "bulk_crystal": {"cell": {"a": 4.162, "c": 24.931}, "sites": [["Sr", "3a", 0, 0, 0], ["Sr", "3a", 0, 0, 0.1717], ["Rh", "3a", 0, 0, 0.4191], ["Si", "3a", 0, 0, 0.7525]], "relaxed_in": "r²SCAN+rVV10", "starting_structure": "a calculated one from the Alexandria database"}}, "values": {"exfoliation_energy_meV_per_Å2": 52.0, "exfoliation_energy_meV_per_atom": 195, "layer_band_gap_eV": 0.0, "layer_states_at_fermi_level_per_eV_per_atom": 0.96, "layer_work_function_eV": 3.03, "layer_magnetic_order": "ferromagnetic", "layer_net_moment_μB_per_formula_unit": 0.52, "layer_thickness_between_outermost_nuclei_Å": 3.98, "layer_strain_when_freed_percent": 2.1, "layer_spacing_in_the_crystal_Å": 8.31, "shortest_contact_between_layers_Å": 4.69}, "ground_state": {"method": "r²SCAN+rVV10", "program": "dft", "energy_above_hull_meV_per_atom": 54, "magnetic_order": "none"}, "notes_on_the_results": {"notes": ["Those differ slightly, which adds to the error of any difference between the runs, and can by itself fail a check.", "Unlike the crystal, the free layer has moments, from a start with parallel spins, which alone was tried.", "The shortest contact between the crystal's layers is Sr–Sr, which may be partly a chemical bond, unlike those in the van der Waals crystals of our tests."]}, "run_times": {"this_property": ["r²SCAN+rVV10 single point (4 atoms, 1,352 k-points): 39 s on 4 vCPUs (AMD EPYC).", "r²SCAN+rVV10 single point (4 atoms, 1,352 k-points): 16 s on 16 vCPUs (AMD EPYC).", "r²SCAN+rVV10 single point, 4 runs (4 atoms, 169 k-points, cell with vacuum): from 17 s to 67 s (spin-polarised) on 4 vCPUs (AMD EPYC), summing to 3.3 min.", "r²SCAN+rVV10 relaxation in a fixed cell, 4 runs (4 atoms, 169 k-points, spin-polarised, cell with vacuum): from 39 s (3 steps) to 86 s (4 steps) on 16 vCPUs (AMD EPYC), summing to 3.5 min.", "r²SCAN+rVV10 single point with band energies (4 atoms, 169 k-points, bands at 96 k-points, spin-polarised, cell with vacuum): 25 s on 16 vCPUs (AMD EPYC).", "Together these used 83 vCPU-minutes."]}}